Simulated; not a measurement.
{"material": "amorphous Ge₃₅Ga₇Se₅₈", "nominal_atomic_percent": {"Ga": 7.0, "Ge": 35.0, "Se": 58.0}, "how_its_cells_were_made": "A learned potential (a NEP) cooled 6 melts of about 100 atoms (starting temperature 1200 K) at 0.7 K/ps, under 0.3 GPa, and another, PET-MAD, annealed them. VASP, in r²SCAN+rVV10 without spin, then relaxed each glass's atoms and volume at 0 K. The melts were cooled under a load, which was chosen to bring six trial glasses near their measured densities. So fast a quench leaves more disorder than a real glass has, and the composition may really crystallise or unmix.", "cell": "Number 6 of 6. One cell's values scatter about the glass's.", "atoms_in_the_cell": {"Ga": 8, "Ge": 35, "Se": 58}, "structure": {"method": "A learned potential's quench, last relaxed in r²SCAN+rVV10 by our DFT code.", "cubic_cell_side_angstrom": 14.189, "positions_angstrom": {"Ga": [[12.59, 10.73, 4.83], [0.93, 13.32, 4.58], [9.24, 4.18, 3.87], [3.16, 1.88, 11.42], [9.54, 1.2, 4.73], [0.14, 7.33, 9.9], [7.95, 12.03, 10.3], [5.91, 2.28, 4.78]], "Ge": [[8.15, 14.18, 3.12], [10.26, 9.47, 2.3], [6.01, 3.93, 10.58], [11.27, 0.85, 0.55], [13.33, 7.18, 6.49], [3.1, 12.45, 11.33], [9.74, 11.71, 7.28], [12.14, 12.58, 1.96], [12.17, 7.26, 13.47], [8.72, 7.29, 6.1], [3.13, 10.53, 5.04], [10.66, 0.31, 10.25], [4.88, 13.47, 3.56], [2.34, 6.08, 1.68], [9.03, 2.8, 11.47], [13.26, 3.99, 0.93], [5.75, 10.16, 12.45], [6.15, 0.24, 9.66], [5.18, 8.67, 2.68], [12.27, 5.42, 7.92], [2.49, 7.54, 6.47], [13.56, 2.93, 5.44], [9.85, 4.97, 0.53], [0.06, 13.6, 13.11], [1.42, 6.56, 13.07], [9.15, 5.31, 10.93], [10.68, 6.59, 9.43], [7.02, 7.99, 1.01], [12.24, 13.81, 7.23], [3.93, 13.2, 13.5], [9.51, 11.6, 13.65], [6.07, 8.58, 5.0], [1.99, 4.66, 7.71], [2.16, 1.71, 0.41], [2.94, 1.87, 5.55]], "Se": [[0.91, 1.73, 12.28], [4.1, 6.53, 3.16], [11.81, 3.25, 7.2], [10.31, 11.96, 9.74], [4.33, 10.62, 10.57], [5.33, 8.06, 13.36], [3.64, 4.08, 10.6], [10.3, 5.85, 5.18], [3.62, 0.12, 9.76], [0.89, 4.45, 2.52], [9.59, 8.26, 8.11], [1.16, 7.96, 0.79], [14.18, 4.96, 9.36], [2.14, 12.29, 6.33], [4.81, 9.89, 6.58], [9.9, 0.14, 6.95], [6.5, 6.46, 6.06], [13.61, 5.21, 12.83], [2.07, 13.27, 0.73], [11.71, 10.66, 0.43], [9.58, 6.7, 13.04], [6.73, 12.64, 8.26], [0.81, 12.08, 11.31], [3.15, 5.12, 13.82], [13.06, 0.36, 5.15], [1.32, 2.21, 7.28], [4.82, 0.44, 6.0], [12.22, 8.37, 4.75], [8.35, 9.33, 4.96], [4.09, 3.84, 5.0], [2.0, 7.86, 11.23], [0.47, 8.65, 7.9], [7.84, 9.92, 11.4], [8.02, 2.97, 5.65], [4.48, 1.36, 13.44], [0.85, 5.69, 5.62], [12.42, 11.4, 7.16], [9.02, 13.89, 0.83], [0.02, 11.54, 3.18], [1.95, 1.05, 3.56], [10.57, 3.1, 13.4], [10.59, 11.64, 3.73], [6.22, 1.39, 2.53], [6.94, 3.41, 12.67], [11.54, 13.78, 12.5], [8.15, 10.27, 1.23], [1.62, 8.82, 4.6], [7.26, 13.93, 11.65], [6.62, 2.39, 8.82], [5.69, 11.82, 0.03], [11.04, 2.6, 3.48], [11.71, 5.88, 1.7], [13.01, 0.33, 9.27], [3.94, 10.78, 2.82], [12.14, 8.02, 10.74], [7.09, 5.93, 9.85], [7.04, 12.37, 4.09], [7.97, 4.65, 1.9]]}}, "density": {"method": "The volume that VASP's r²SCAN+rVV10 gave after the learned potential's quench.", "known_error": "It was about 4% under the measured density in 32 chalcogenide glasses and films.", "g_per_cm3": 4.46}, "thermal_conductivity": {"method": "Calculated by the harmonic theory of Allen and Feldman, in r²SCAN+rVV10 without spin, by our plane-wave PAW DFT code. That relaxed the cell's atoms again at its volume, to 0.003 eV/Å, and found its force constants by perturbation theory, at 420 eV and Γ. They were interpolated to 4×4×4 wavevectors, with the long-ranged forces of the Born charges. A mode's diffusivity sums its couplings to the others by the heat flux, and we gave that sum's delta function a Gaussian's standard deviation of 0.43 meV, which is four spacings of the lower half of the modes. The modes have Bose–Einstein statistics, and the structure is frozen at every temperature. Anharmonicity, the long free paths of sound waves, any electrons' heat and a film's interfaces are left out.", "known_error": "It usually reads low, and it failed its check on changes. For about 35 chalcogenide glasses and films at room temperature, it gave a median of about 0.75 of the measured value, and 0.6 to 1.15 for eight in ten. Most bulk selenides read about 0.7, as did Ge₂Sb₂Te₅, the best-measured film, while one laboratory's films and two Te-rich glasses mostly read high. It followed the changes among bulk Ge–Ga–Se glasses, but among like tellurides it did worse than assuming none. Other temperatures are unchecked, and many such glasses soften or crystallise below 600 K.", "at_300_k_w_per_m_k": 0.165, "along_x_y_and_z_at_300_k_w_per_m_k": [0.186, 0.152, 0.156], "by_temperature_w_per_m_k": {"100 K": 0.144, "150 K": 0.156, "200 K": 0.161, "250 K": 0.163, "300 K": 0.165, "400 K": 0.166, "500 K": 0.167, "600 K": 0.167}}, "dielectric_response": {"method": "Perturbation theory in r²SCAN+rVV10 by our DFT code, on one shifted k-point, with the ions' part from the harmonic modes at Γ. One soft mode can dominate that part in a cell.", "known_error": "These weren't checked against measurements, and defect levels in a quenched cell's gap can inflate them. In 99 chalcogenide cells the electronic constant was a median 6% above that of a method in VASP, and the static one 9%.", "electronic_dielectric_constant": 7.63, "static_dielectric_constant": 13.6, "mean_born_charges_e": {"Ga": 2.38, "Ge": 2.14, "Se": -1.62}}, "run_times": ["r²SCAN+rVV10 relaxation, perturbation theory with a field and Allen–Feldman sums in our DFT code (101 atoms): 3,283 s on 16 vCPUs (AMD EPYC)."]}